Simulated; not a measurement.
{"formula": "SrLaB12", "space_group": "Fm-3m", "property": "electric field gradients and quadrupole couplings", "method": {"name": "r²SCAN", "program": "dft", "known_error": "In our tests on 74 crystals, 83 quadrupole couplings of various elements lay typically 10% from the measured ones, and within 25% four times in five, though small ones can be far off."}, "notes": ["The gradients are for atoms at rest. Vzz is the tensor's principal value of largest size. A coupling is the size of eQVzz/h, for the isotope's tabulated quadrupole moment Q (Stone, IAEA, INDC(NDS)-0833, 2021)."], "structure": {"cell": {"a": 8.333}, "sites": [["Sr", "4a", 0, 0, 0], ["La", "4b", 0.5, 0.5, 0.5], ["B", "48g", 0.1007, 0.25, 0.25]], "relaxed_in": "r²SCAN", "starting_structure": "a calculated one from the Alexandria database"}, "values": {"sites": {"Sr": {"Vzz_1e21_V_per_m2": 0.0}, "La": {"Vzz_1e21_V_per_m2": 0.0}, "B": {"Vzz_1e21_V_per_m2": -1.06, "asymmetry": 0.1, "Vzz_axis": "along ⟨100⟩ (towards a neighbouring B)", "isotope": "11B", "quadrupole_coupling_size_MHz": 1.04, "highest_NQR_line_MHz": 0.52}}}, "ground_state": {"method": "r²SCAN", "program": "dft", "energy_above_hull_meV_per_atom": 0, "magnetic_order": "none"}, "notes_on_the_results": {"notes": ["Among the atoms of B, Vzz lies along 3 different directions.", "By Löwdin's projections, B's p orbital along the axis of Vzz holds 0.91 electrons, and the two across it 0.78 each on average. These counts move charge from anions to cations, so they compare only between sites with like neighbours, and to about 0.03 electron. In our tests an imbalance of under 0.2 electron followed the gradient poorly."]}, "run_times": {"this_property": ["r²SCAN single point with electric field gradients, 2 runs (14 atoms): 7 s (9×9×9 k-mesh) and 10 s (11×11×11 k-mesh) on 4 vCPUs (AMD EPYC).", "r²SCAN single point (14 atoms, 9×9×9 k-mesh): 10 s on 4 vCPUs (AMD EPYC).", "Together these used 1.8 vCPU-minutes."]}}